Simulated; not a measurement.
{"fragment": "OC(O)CC(O)CF2O", "formula": "C4O4F2", "face": "Cu(111)", "about": "Part of a network of reactions for the thermal atomic layer deposition of Cu on itself. The slab was cut from the crystal at rev-vdW-DF2's lattice (a = 3.608 Å), and is 6.2 Å thick, with its lowest 50% of atoms held. In rev-vdW-DF2's tests of this slab with Cl, CO and an adatom, a finer k-mesh than the energies' moved an energy of adsorption by up to 0.02 eV (1.4%), a wider cell (where the site was the same) by 0.03 eV (2.2%), and more held layers by 0.04 eV (3.0%), where the percentages are of those energies' mean size.", "method": "Plane-wave PAW DFT. rev-vdW-DF2 made the structures and vibrations, from starts that learned potentials proposed, and r²SCAN+rVV10, optB88-vdW and RPBE are single points on those structures. optB88-vdW is close kin to rev-vdW-DF2, so their agreement shows little, and RPBE has no dispersion, so it binds large fragments too weakly. A star marks what is adsorbed. Each fragment is alone in its cell on a clean face, where a film that grows is crowded and rough. Energies are electronic, with no zero-point energy unless they say so. The slab is Cu100, with its lowest 50 atoms held, in a cell of 1.41 nm² by 22.5 Å, with a dipole correction. Its k-mesh is 2×2 shifted for structures and 3×3 shifted for energies, which are extrapolated from a Gaussian smearing of 0.2 eV. Each energy had a search for lower electronic states. rev-vdW-DF2's also tested for a magnet, and the other methods have spin only where it found one. Free molecules and solids were relaxed in rev-vdW-DF2 too, in cells and meshes of their own, and each method has one cutoff for them and the slab. Atoms count as bonded within 1.22 times the sum of their covalent radii plus 0.1 Å, and hollows of different stacking aren't told apart. Wavenumbers are with the slab held still, so by the reduced mass the stretch of a bond to one of its atoms is too low, by up to about half where that atom is much the lighter.", "search": "The learned potential PET-MAD relaxed 112 starts, which were made by docking it at random sites. It then tried 96 changes to the lowest. Another learned potential relaxed 144 more starts. DFT relaxed 4 of the proposed structures.", "known_errors": ["Against 9 binding energies of H, O and small molecules on Ru, Rh and Ir, derived from measurements, the mean absolute error was 0.33 eV (29% of the mean size) in rev-vdW-DF2, 0.49 (43%) in r²SCAN+rVV10, 0.33 (29%) in optB88-vdW and 0.29 (25%) in RPBE. In rev-vdW-DF2, all of them were too strong. RPBE's error is mostly that of NH₃ and two alkanes, which it binds too weakly or not at all. In rev-vdW-DF2, 7 differences between them of over 0.2 eV (0.61 on average) were 25% off, and 100% had the right sign. So rev-vdW-DF2 missed our pass mark (0.2 eV and 25%, with differences under 50% off and 85% right in sign). Trends between faces are barely tested. No measured case had a halogen, a precursor or a large ligand, or was on Mo or a compound.", "A random 75 early fragments were searched again, about three times as hard and from another seed. In rev-vdW-DF2 that found a state over 0.1 eV lower (3% of a mean formation energy) in 6 of them, by at most 0.8 eV. The larger ones among them had had about 50 to 65 starts on PET-MAD, where later ones have 112."], "first_starts_that_became_something_else_on_PET-MAD": {"OC(O)CC(O)CFO* + F*": 39, "cyclo[C(C(O)2)C(O)C(O)]* + 2 F*": 2, "cyclo[C(O)C(O)CC(O)O]* + 2 F*": 2, "cyclo[C(O)2CC(O)CF2O]*": 1, "others": 5}, "formation_energy_eV": {"reaction": "4 H2O(g) + 4 CH4(g) + 2 HF(g) → OC(O)CC(O)CF2O* + 13 H2(g)", "rev-vdW-DF2": 8.67, "r²SCAN+rVV10": 8.79, "optB88-vdW": 8.35, "RPBE": 11.52, "range": "3.17 eV, 34% of their mean size (0.44 eV without RPBE)", "signs": "agree"}, "in_rev-vdW-DF2": {"bonded": "O to 2 Cu (×3); C to 2 Cu; C to 1 Cu", "bonds_to_the_slab_Å": {"O1–Cu(s)": [2.02, 2.02], "C4–Cu(s)": [1.98, 2.18], "C5–Cu(s)": [2.16], "O6–Cu(s)": [2.07, 2.1], "O8–Cu(s)": [1.99, 2.1]}, "own_bonds_Å": {"O1–C2": 1.38, "C2–O3": 1.21, "C2–C4": 1.49, "C4–C5": 1.4, "C5–O6": 1.33, "C5–C7": 1.56, "C7–O8": 1.36, "C7–F9": 1.37, "C7–F10": 1.37}, "bader_charge_e": -2.08, "bader_charges_e": {"O1": -1.07, "C2": 1.51, "O3": -1.07, "C4": -0.33, "C5": 0.58, "O6": -1.07, "C7": 1.71, "O8": -1.09, "F9": -0.62, "F10": -0.62}, "work_function_eV": {"clean": 5.04, "with_it": 6.07}, "d_band_centre_of_the_bonded_atoms_when_clean_eV": -2.45, "largest_move_of_a_slab_atom_Å": 0.21, "wavenumbers_cm-1": "50 71 101 126 153 189 202 209 224 235 282 308 392 454 477 515 581 624 666 676 718 795 880 988 1024 1061 1088 1175 1350 1680", "poses_and_their_eV_above_it_on_the_structures_mesh": [["O to 2 Cu (×3); C to 2 Cu; C to 1 Cu", 0.0], ["O to 2 Cu (×3); C to 2 Cu; C to 1 Cu", 0.04], ["O to 2 Cu (×2); C to 2 Cu; C to 1 Cu; O to 1 Cu", 0.13], ["O to 2 Cu (×2); C to 2 Cu; C to 1 Cu; O to 1 Cu", 0.2]], "structure_Å": "O1 0.00 0.00 1.56; C2 0.70 -0.90 2.34; O3 0.86 -0.71 3.52; C4 1.33 -2.01 1.58; C5 1.32 -3.36 1.95; O6 2.27 -4.21 1.55; C7 0.08 -4.06 2.57; O8 -0.79 -4.47 1.61; F9 0.48 -5.13 3.33; F10 -0.57 -3.20 3.42; Cu(s) -0.53 -1.15 -0.02; Cu(s) 0.89 1.05 0.08; Cu(s) 0.78 -3.24 -0.14; Cu(s) 2.29 -1.20 0.05; Cu(s) 2.12 -5.63 0.06; Cu(s) 3.51 -3.41 0.05; Cu(s) -0.44 -5.66 0.06; Cu(s) -1.77 -3.39 0.10"}, "run_times": ["a search for a fragment's poses with the learned potential PET-MAD (110 atoms): 1,164 s on 16 vCPUs (AMD EPYC).", "relaxations with a learned potential, and not DFT (110 atoms): 27 s on one shared H100.", "rev-vdW-DF2 relaxation of a slab, 5 runs (100 to 110 atoms): 52 to 270 s each on 16 vCPUs (AMD EPYC, Intel Xeon).", "rev-vdW-DF2 single point on a slab, with a search for lower electronic states, 3 runs (100 to 110 atoms): 53 to 1,584 s each on 16 vCPUs (AMD EPYC, Intel Xeon).", "r²SCAN+rVV10 single point on a slab, with a search for lower electronic states, 2 runs (100 to 110 atoms): 270 to 388 s each on 16 vCPUs (AMD EPYC, Intel Xeon).", "optB88-vdW single point on a slab, with a search for lower electronic states, 2 runs (100 to 110 atoms): 138 to 184 s each on 16 vCPUs (Intel Xeon).", "RPBE single point on a slab, with a search for lower electronic states, 2 runs (100 to 110 atoms): 48 to 106 s each on 16 vCPUs (AMD EPYC).", "rev-vdW-DF2 force constants of an adsorbate by finite differences in the DFT code, 2 runs (110 atoms): 1,676 to 2,486 s each on 16 vCPUs (Intel Xeon)."]}